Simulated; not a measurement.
{"material": "Rh(111) on Si₃N₄(10−10) (α-silicon nitride structure)", "family": "metal films on covalent crystals", "design": {"metal": "Rh(111)", "substrate": "alpha-Si3N4(10-10)"}, "interface": "Rh(111) on Si₃N₄(10−10) (α-silicon nitride structure)", "metal_structure": "fcc", "model": "A clean film on a clean face, at 0 K. It is strained to a common cell with at least six of its atoms to a layer, and never to a smaller one or a multiple of that, even where the two lattices match, so it usually meets the face at many different sites. The work of adhesion is the work to part them, or twice the metal's surface energy if that is less. The contact angle follows from it by the Young–Dupré equation.", "method": "r²SCAN+rVV10 with PAW, in the DFT code. The learned potential PET-MAD searched for the face's reconstruction and the film's placing, and DFT relaxed the lowest that it found, with the ceramic's lower half held and the film's outer layers rigid. There is no dipole correction. The search had left different reconstructions on the slab's top and its underside, and the film was laid on each. The first is the top's, and the second is the underside's, copied to the top. The work is counted from the more stable interface, which is the first, to the lower of the two bare slabs and of the two free films. The structures, the distances and the work before the sides relax are that interface's. The ceramic's surface energy is that of a slab with the lower of those two reconstructions on both sides, by r²SCAN+rVV10, with its own PAW datasets and a smooth cutoff centred on 510 eV. Each material's crystal, the ceramic's surface energy and the metal's were calculated once beforehand, and aren't among this design's timed runs. The crystals are from the DFT code, and a surface energy whose method isn't given above is from the DFT code.", "check_against_measurements": {"summary": "This method failed its check. The work of adhesion was compared with published wetting, mostly read at second hand. Nearly all is of liquid drops, whose works were divided by 0.78, the median ratio of the liquids' measured tensions to the calculated surface energies. On 27 pairs, changes were 0.65 J/m² off, where 0.45 was allowed and predicting none gives 0.61, and the values were 0.7 J/m² too high on average, perhaps because the measured faces were oxidised. Changes of metal on one crystal were 0.44 off, against 0.70, and changes of crystal 0.92, against 0.36. The angle was not scored, and the height and the barrier are unchecked. Only six of the listed crystals were compared, and no film of Sb, Bi or a compound.", "properties": {}}, "caution": "Some of these results are doubtful; see the notes after them.", "work_of_adhesion_J_per_m2": 2.35, "work_to_part_J_per_m2": 2.35, "work_to_part_before_sides_relax_J_per_m2": 3.95, "work_to_part_by_PET_MAD_J_per_m2": null, "given_back_as_sides_relax_J_per_m2": null, "contact_angle_degrees": 97, "metal_surface_energy_J_per_m2": 2.67, "ceramic_surface_energy_mean_of_both_faces_J_per_m2": 2.9, "first_layer_above_highest_ceramic_atom_angstrom": 1.9, "first_layer_to_nearest_ceramic_atom": {"Rh–Si": {"least_angstrom": 2.25, "mean_angstrom": 2.77, "film_atoms": 14, "film_atoms_near_the_least": 6, "near_means_within_angstrom": 0.35}, "Rh–N": {"least_angstrom": 2.01, "mean_angstrom": 2.79, "film_atoms": 14, "film_atoms_near_the_least": 5, "near_means_within_angstrom": 0.35}}, "in_the_top_angstrom_of_a_cell_of_the_bare_face": "5 N and 3 Si, for the reconstruction under the film", "area_angstrom2": 86.9, "film_principal_strains": [0.0441, -0.0429], "angle_as_laid_between_film_shortest_in_plane_bond_and_face_shortest_repeat_degrees": 24.7, "k_mesh": [3, 3, 1], "electron_barrier_with_HSE06_edges_eV": 4.39, "ceramic_HSE06_gap_on_its_mesh_eV": 6.14, "barrier_range_over_the_middle_atoms_eV": 0.56, "barrier_definition": "The bulk's HSE06 conduction edge, lined up on the electrostatic potential at the slab's middle atoms, less the slab's r²SCAN+rVV10 Fermi level. The range is the span of those atoms' line-ups. That span is between single sites of a thin, relaxed slab, and isn't the mean's error. In 173 test designs the innermost atoms alone moved the mean by at most about 0.25 eV.", "crystals": ["Si₃N₄ is indexed in P31c, with a = 7.742 Å, c = 5.614 Å, as DFT relaxed it. It started from the Materials Project's entry mp-2245, which PET-MAD relaxed first."], "structure_relaxed_by_PET_MAD": {"cell_angstrom": [[-7.742, 5.614, 0.0], [-7.742, -5.614, 0.0], [0.0, 0.0, 31.622]], "elements": ["Si", "Si", "Si", "Si", "N", "N", "N", "N", "N", "N", "N", "N", "N", "N", "Si", "Si", "Si", "Si", "Si", "Si", "Si", "Si", "N", "N", "N", "N", "N", "N", "N", "N", "N", "N", "N", "N", "Si", "Si", "Si", "Si", "Si", "Si", "Si", "Si", "N", "N", "N", "N", "N", "N", "N", "N", "N", "N", "Si", "Si", "Si", "Si", "Si", "Si", "Si", "Si", "N", "N", "N", "N", "N", "N", "N", "N", "N", "N", "Si", "Si", "Si", "Si", "Si", "Si", "Si", "Si", "N", "N", "N", "N", "N", "N", "N", "N", "N", "N", "N", "N", "Si", "Si", "Si", "Si", "Si", "Si", "Si", "Si", "N", "N", "N", "N", "N", "N", "N", "N", "N", "N", "Si", "Si", "Si", "Si", "Rh", "Rh", "Rh", "Rh", "Rh", "Rh", "Rh", "Rh", "Rh", "Rh", "Rh", "Rh", "Rh", "Rh", "Rh", "Rh", "Rh", "Rh", "Rh", "Rh", "Rh", "Rh", "Rh", "Rh", "Rh", "Rh", "Rh", "Rh", "Rh", "Rh", "Rh", "Rh", "Rh", "Rh", "Rh", "Rh", "Rh", "Rh", "Rh", "Rh", "Rh", "Rh", "Rh", "Rh", "Rh", "Rh", "Rh", "Rh", "Rh", "Rh", "Rh", "Rh", "Rh", "Rh", "Rh", "Rh"], "positions_angstrom": [[-10.139, -2.974, 6.534], [-10.139, 2.64, 6.534], [-12.058, -1.124, 6.71], [-4.316, -1.124, 6.71], [-6.486, 2.674, 5.5], [-6.486, -2.94, 5.5], [-13.108, 0.078, 5.989], [-5.366, 0.078, 5.989], [-11.666, -2.646, 5.928], [-3.924, -2.646, 5.928], [-9.051, -4.205, 6.053], [-9.051, 1.409, 6.053], [-9.053, -1.675, 6.152], [-9.053, 3.94, 6.152], [-7.848, -2.92, 6.346], [-7.848, 2.694, 6.346], [-9.157, -0.114, 6.854], [-1.415, -0.114, 6.854], [-13.955, 0.022, 7.577], [-6.213, 0.022, 7.577], [-12.969, 1.82, 6.013], [-5.227, 1.82, 6.013], [-10.782, -0.17, 7.486], [-3.04, -0.17, 7.486], [-13.096, -1.355, 8.086], [-5.354, -1.355, 8.086], [-7.843, -0.031, 8.052], [-0.1, -0.031, 8.052], [-7.652, -2.879, 8.14], [-7.652, 2.735, 8.14], [-5.274, 1.491, 8.033], [-13.016, 1.491, 8.033], [-10.386, -3.182, 8.268], [-10.386, 2.432, 8.268], [-3.626, 1.061, 8.594], [-11.368, 1.061, 8.594], [-6.079, 2.876, 8.725], [-6.079, -2.738, 8.725], [-8.972, -2.937, 9.21], [-8.972, 2.677, 9.21], [-8.079, -0.091, 9.775], [-0.337, -0.091, 9.775], [-8.936, -4.313, 10.279], [-8.936, 1.302, 10.279], [-8.95, -1.525, 10.213], [-8.95, 4.09, 10.213], [-3.872, 0.802, 10.279], [-11.614, 0.802, 10.279], [-6.017, 2.644, 10.432], [-6.017, -2.97, 10.432], [-14.308, -0.189, 10.652], [-6.566, -0.189, 10.652], [-5.442, 1.1, 10.974], [-13.184, 1.1, 10.974], [-2.522, 1.1, 11.358], [-10.264, 1.1, 11.358], [-6.393, 3.907, 11.523], [-6.393, -1.707, 11.523], [-9.335, -1.73, 11.897], [-9.328, 3.881, 11.898], [-10.48, -2.998, 12.205], [-10.472, 2.615, 12.201], [-9.96, -0.199, 12.452], [-2.207, -0.204, 12.45], [-7.756, -2.042, 12.535], [-7.75, 3.575, 12.549], [-5.074, 1.314, 12.652], [-12.804, 1.311, 12.663], [-12.86, -1.493, 12.682], [-5.114, -1.504, 12.684], [-4.208, 2.74, 13.148], [-4.184, -2.876, 13.162], [-12.925, -0.075, 13.667], [-5.182, -0.075, 13.652], [-10.002, -0.054, 14.173], [-2.257, -0.074, 14.173], [-7.56, 3.904, 14.239], [-7.556, -1.704, 14.218], [-14.481, -0.174, 14.407], [-6.749, -0.16, 14.363], [-9.198, -1.477, 14.739], [-9.194, 4.125, 14.771], [-11.606, -0.074, 14.79], [-3.862, -0.049, 14.754], [-3.949, 2.779, 14.881], [-11.65, 2.767, 14.898], [-9.203, -4.264, 14.71], [-9.2, 1.355, 14.728], [-6.773, 2.642, 15.141], [-6.774, -2.975, 15.104], [-7.566, 1.097, 15.21], [-7.572, -4.51, 15.218], [-10.021, -2.859, 15.378], [-9.994, 2.748, 15.484], [-5.288, 2.751, 16.049], [-5.284, -2.847, 16.006], [-11.879, -0.075, 16.488], [-4.106, -0.083, 16.457], [-5.156, 1.247, 16.901], [-12.928, 1.244, 16.852], [-13.038, -1.33, 16.991], [-5.298, -1.315, 16.829], [-7.792, -5.105, 16.83], [-7.752, 0.428, 16.802], [-9.815, -3.064, 17.052], [-9.758, 2.438, 17.143], [-10.526, -0.219, 17.538], [-2.714, -0.228, 17.383], [-1.543, 0.994, 17.566], [-9.204, 0.9, 17.596], [-6.28, 0.0, 17.548], [-14.082, 0.092, 17.603], [-11.153, 0.482, 19.532], [-13.963, 1.046, 19.688], [-15.646, -0.997, 19.58], [-9.625, 2.672, 19.272], [-15.047, 3.406, 19.624], [-16.733, 1.498, 19.753], [-18.388, -0.57, 19.424], [-12.321, 3.028, 19.596], [-17.753, 3.714, 18.71], [-19.446, 1.885, 19.626], [-13.43, 5.463, 19.713], [-12.941, -1.432, 19.305], [-22.339, 2.216, 19.652], [-16.164, 5.757, 19.663], [-9.729, 1.06, 21.755], [-12.388, 1.445, 21.744], [-14.12, -0.553, 21.744], [-15.844, -2.537, 21.758], [-13.565, 3.866, 21.803], [-15.223, 1.874, 21.852], [-16.917, -0.127, 21.792], [-10.787, 3.473, 21.687], [-16.394, 4.241, 21.785], [-18.077, 2.296, 21.806], [-19.608, 0.242, 21.778], [-19.117, 4.647, 21.709], [-20.776, 2.665, 21.748], [-14.716, 6.291, 21.831], [-8.239, 1.549, 23.934], [-11.004, 1.95, 23.934], [-12.663, -0.055, 23.934], [-14.322, -2.06, 23.934], [-12.11, 4.356, 23.934], [-13.769, 2.351, 23.934], [-15.428, 0.346, 23.934], [-17.087, -1.659, 23.934], [-14.875, 4.757, 23.934], [-16.534, 2.752, 23.934], [-18.193, 0.747, 23.934], [-17.64, 5.158, 23.934], [-19.299, 3.153, 23.934], [-20.958, 1.148, 23.934], [-11.188, 0.479, 26.122], [-13.953, 0.88, 26.122], [-15.612, -1.125, 26.122], [-9.529, 2.484, 26.122], [-15.059, 3.287, 26.122], [-16.718, 1.282, 26.122], [-18.377, -0.724, 26.122], [-12.294, 2.886, 26.122], [-17.824, 3.688, 26.122], [-19.483, 1.682, 26.122], [-13.4, 5.292, 26.122], [-12.847, -1.526, 26.122], [-22.248, 2.084, 26.122], [-16.165, 5.693, 26.122]]}, "structure_relaxed_by_DFT": {"cell_angstrom": [[-7.742, 5.614, 0.0], [-7.742, -5.614, 0.0], [0.0, 0.0, 31.622]], "elements": ["Si", "Si", "Si", "Si", "N", "N", "N", "N", "N", "N", "N", "N", "N", "N", "Si", "Si", "Si", "Si", "Si", "Si", "Si", "Si", "N", "N", "N", "N", "N", "N", "N", "N", "N", "N", "N", "N", "Si", "Si", "Si", "Si", "Si", "Si", "Si", "Si", "N", "N", "N", "N", "N", "N", "N", "N", "N", "N", "Si", "Si", "Si", "Si", "Si", "Si", "Si", "Si", "N", "N", "N", "N", "N", "N", "N", "N", "N", "N", "Si", "Si", "Si", "Si", "Si", "Si", "Si", "Si", "N", "N", "N", "N", "N", "N", "N", "N", "N", "N", "N", "N", "Si", "Si", "Si", "Si", "Si", "Si", "Si", "Si", "N", "N", "N", "N", "N", "N", "N", "N", "N", "N", "Si", "Si", "Si", "Si", "Rh", "Rh", "Rh", "Rh", "Rh", "Rh", "Rh", "Rh", "Rh", "Rh", "Rh", "Rh", "Rh", "Rh", "Rh", "Rh", "Rh", "Rh", "Rh", "Rh", "Rh", "Rh", "Rh", "Rh", "Rh", "Rh", "Rh", "Rh", "Rh", "Rh", "Rh", "Rh", "Rh", "Rh", "Rh", "Rh", "Rh", "Rh", "Rh", "Rh", "Rh", "Rh", "Rh", "Rh", "Rh", "Rh", "Rh", "Rh", "Rh", "Rh", "Rh", "Rh", "Rh", "Rh", "Rh", "Rh"], "positions_angstrom": [[-10.139, -2.974, 6.534], [-10.139, 2.64, 6.534], [-12.058, -1.124, 6.71], [-4.316, -1.124, 6.71], [-6.486, 2.674, 5.5], [-6.486, -2.94, 5.5], [-13.108, 0.078, 5.989], [-5.366, 0.078, 5.989], [-11.666, -2.646, 5.928], [-3.924, -2.646, 5.928], [-9.051, -4.205, 6.053], [-9.051, 1.409, 6.053], [-9.053, -1.675, 6.152], [-9.053, 3.94, 6.152], [-7.848, -2.92, 6.346], [-7.848, 2.694, 6.346], [-9.157, -0.114, 6.854], [-1.415, -0.114, 6.854], [-13.955, 0.022, 7.577], [-6.213, 0.022, 7.577], [-12.969, 1.82, 6.013], [-5.227, 1.82, 6.013], [-10.782, -0.17, 7.486], [-3.04, -0.17, 7.486], [-13.096, -1.355, 8.086], [-5.354, -1.355, 8.086], [-7.843, -0.031, 8.052], [-0.1, -0.031, 8.052], [-7.652, -2.879, 8.14], [-7.652, 2.735, 8.14], [-5.274, 1.491, 8.033], [-13.016, 1.491, 8.033], [-10.386, -3.182, 8.268], [-10.386, 2.432, 8.268], [-3.626, 1.061, 8.594], [-11.368, 1.061, 8.594], [-6.079, 2.876, 8.725], [-6.079, -2.738, 8.725], [-8.972, -2.937, 9.21], [-8.972, 2.677, 9.21], [-8.079, -0.091, 9.775], [-0.337, -0.091, 9.775], [-8.936, -4.313, 10.279], [-8.936, 1.302, 10.279], [-8.95, -1.525, 10.213], [-8.95, 4.09, 10.213], [-3.872, 0.802, 10.279], [-11.614, 0.802, 10.279], [-6.017, 2.644, 10.432], [-6.017, -2.97, 10.432], [-14.308, -0.189, 10.652], [-6.566, -0.189, 10.652], [-5.442, 1.1, 10.974], [-13.184, 1.1, 10.974], [-2.522, 1.1, 11.358], [-10.264, 1.1, 11.358], [-6.393, 3.907, 11.523], [-6.393, -1.707, 11.523], [-9.337, -1.729, 11.894], [-9.33, 3.88, 11.894], [-10.481, -2.998, 12.206], [-10.472, 2.614, 12.205], [-9.966, -0.199, 12.453], [-2.214, -0.207, 12.45], [-7.758, -2.033, 12.535], [-7.753, 3.583, 12.55], [-5.076, 1.312, 12.654], [-12.807, 1.31, 12.664], [-12.86, -1.495, 12.681], [-5.116, -1.507, 12.689], [-4.211, 2.738, 13.14], [-4.186, -2.879, 13.161], [-12.93, -0.078, 13.659], [-5.185, -0.077, 13.65], [-10.005, -0.052, 14.17], [-2.26, -0.077, 14.169], [-7.566, 3.908, 14.236], [-7.559, -1.697, 14.213], [-14.483, -0.172, 14.403], [-6.75, -0.156, 14.365], [-9.2, -1.472, 14.738], [-9.197, 4.13, 14.782], [-11.612, -0.075, 14.785], [-3.865, -0.052, 14.755], [-3.956, 2.781, 14.878], [-11.656, 2.765, 14.902], [-9.211, -4.257, 14.692], [-9.209, 1.36, 14.73], [-6.782, 2.646, 15.143], [-6.781, -2.97, 15.104], [-7.574, 1.102, 15.199], [-7.58, -4.504, 15.191], [-10.024, -2.854, 15.358], [-9.998, 2.752, 15.489], [-5.294, 2.748, 16.04], [-5.293, -2.847, 16.004], [-11.896, -0.074, 16.475], [-4.116, -0.088, 16.453], [-5.169, 1.242, 16.886], [-12.943, 1.241, 16.854], [-13.054, -1.33, 16.992], [-5.302, -1.32, 16.842], [-7.81, -5.099, 16.796], [-7.767, 0.43, 16.785], [-9.83, -3.063, 17.039], [-9.76, 2.441, 17.163], [-10.551, -0.212, 17.544], [-2.738, -0.208, 17.418], [-1.541, 0.998, 17.558], [-9.211, 0.893, 17.597], [-6.304, 0.006, 17.541], [-14.115, 0.078, 17.58], [-11.164, 0.467, 19.513], [-13.964, 1.03, 19.669], [-15.616, -1.023, 19.563], [-9.607, 2.662, 19.3], [-15.03, 3.386, 19.599], [-16.717, 1.494, 19.749], [-18.393, -0.577, 19.432], [-12.319, 3.008, 19.559], [-17.774, 3.701, 18.674], [-19.447, 1.869, 19.595], [-13.445, 5.458, 19.707], [-12.958, -1.451, 19.324], [-22.339, 2.19, 19.619], [-16.177, 5.73, 19.658], [-9.718, 1.068, 21.736], [-12.393, 1.457, 21.718], [-14.129, -0.539, 21.73], [-15.822, -2.544, 21.733], [-13.559, 3.866, 21.777], [-15.205, 1.87, 21.82], [-16.904, -0.127, 21.762], [-10.794, 3.484, 21.672], [-16.374, 4.244, 21.77], [-18.067, 2.302, 21.79], [-19.61, 0.257, 21.731], [-19.107, 4.661, 21.693], [-20.778, 2.666, 21.725], [-14.715, 6.295, 21.804], [-8.229, 1.549, 23.898], [-10.994, 1.95, 23.898], [-12.653, -0.055, 23.898], [-14.312, -2.06, 23.898], [-12.1, 4.356, 23.898], [-13.759, 2.351, 23.898], [-15.418, 0.346, 23.898], [-17.077, -1.659, 23.898], [-14.865, 4.757, 23.898], [-16.524, 2.752, 23.898], [-18.183, 0.747, 23.898], [-17.63, 5.158, 23.898], [-19.289, 3.153, 23.898], [-20.948, 1.148, 23.898], [-11.178, 0.48, 26.086], [-13.943, 0.881, 26.086], [-15.602, -1.124, 26.086], [-9.519, 2.485, 26.086], [-15.049, 3.287, 26.086], [-16.708, 1.282, 26.086], [-18.367, -0.723, 26.086], [-12.284, 2.886, 26.086], [-17.814, 3.688, 26.086], [-19.473, 1.683, 26.086], [-13.39, 5.292, 26.086], [-12.837, -1.526, 26.086], [-22.238, 2.084, 26.086], [-16.155, 5.693, 26.086]]}, "notes_on_the_results": {"warnings": ["The film lies on a reconstruction that, when bare, is 0.28 J/m² above the other. The work to part assumes that the face has time to rebuild as it's bared, and would be 2.63 J/m² if it hadn't. A film that is laid cold may stay on the lower reconstruction, where it takes 1.53 J/m² to part.", "The face's reconstructions come from short searches, so the film or the bare face may prefer yet another."], "why_null": "work_to_part_by_PET_MAD_J_per_m2 and given_back_as_sides_relax_J_per_m2 weren't calculated for the slabs that give the work to part."}, "run_times": ["search of a film's placings with PET-MAD (168 atoms): 127 s on 16 vCPUs (AMD EPYC).", "r²SCAN+rVV10 relaxation of a slab, 5 runs (56 to 168 atoms): 34 to 882 s each on 16 vCPUs (AMD EPYC, Intel Xeon).", "r²SCAN+rVV10 single point of a bare slab, 2 runs (112 atoms): 26 to 36 s each on 16 vCPUs (AMD EPYC).", "r²SCAN+rVV10 single point of a bare film in the DFT code, 2 runs (56 atoms): 72 to 87 s each on 16 vCPUs (AMD EPYC, Intel Xeon).", "r²SCAN+rVV10 single point of a joined cell, 2 runs (168 atoms): 106 to 123 s each on 16 vCPUs (AMD EPYC).", "r²SCAN+rVV10 single point of a crystal (28 atoms): 23 s on 16 vCPUs (Intel Xeon).", "HSE06 single point of a crystal (28 atoms): 81 s on 16 vCPUs (Intel Xeon).", "search of a film's placings with PET-MAD (168 atoms): 158 s on 16 vCPUs (AMD EPYC).", "r²SCAN+rVV10 relaxation of a joined cell (168 atoms): 671 s on 16 vCPUs (Intel Xeon).", "r²SCAN+rVV10 relaxation of a bare slab, 2 runs (112 atoms): 165 to 1,371 s each on 16 vCPUs (Intel Xeon).", "r²SCAN+rVV10 relaxation of a bare film in the DFT code, 2 runs (56 atoms): 71 to 208 s each on 16 vCPUs (AMD EPYC)."]}